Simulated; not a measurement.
{"guest": "Ta", "face": "Al₃Sc(111)", "about": "Ta in place of Sc, from the face inwards. That bears on whether it gathers at the face of a growing film of Al3Sc, or is buried in it. The face was cut from the crystal with a = 4.09 Å, with Al and Sc outermost.", "method": "Plane-wave PAW DFT in VASP 6.6.1, with its usual datasets at 450 eV. rev-vdW-DF2 made the structures, from the proposals of the learned potential PET-MAD. RPBE, BEEF-vdW and r²SCAN+rVV10 are single points on those, with all lengths scaled to each one's own lattice. The face is an ideal one, in a small cell with no other defect, and energies are electronic unless they say otherwise. The slab is Al54Sc18, 12.0 Å thick with its lowest 24 atoms held, in a cell of 0.87 nm² by 25.3 Å. Its k-mesh is 2×2 shifted for structures and 4×4 shifted for energies, which are extrapolated from a Gaussian smearing of 0.2 eV, and have a dipole correction. The slab's runs have no spin, and each state was tested for a magnet from one start in rev-vdW-DF2. Against rev-vdW-DF2's, lengths are +1.1% in RPBE, +0.1% in BEEF-vdW, -0.3% in r²SCAN+rVV10. The guest is counted from solid Ta, and the atom that it replaces from solid Sc, which needn't be in equilibrium with this compound.", "search": "One Sc atom was replaced in each of 3 of its planes. At each site, PET-MAD relaxed 32 starts up to 1.5 Å off the site, and DFT the lowest one or two that stayed within 2.4 Å of it and left the other atoms on theirs. Any structure in which whole planes of the film had slid was set aside, even if lower, since these values are for the unfaulted film. The guest may be lower between the atoms, on top of the face, or where a neighbour has filled the site, none of which is sought here, and nor is any barrier.", "known_errors": ["Our check against measurements, mostly quoted ones, had only lone atoms in pure metals, with no halogen and only two on a lattice site. It added the interstitials' zero-point energies. For the deepest H's energy against the enthalpy of solution in the bulk, in 14 cases (H), rev-vdW-DF2 was off by a mean 0.11 eV (24% of their mean size), and by 21% in the changes between them, which met our mark. The first figure is 42% in RPBE, 52% in BEEF-vdW and 23% in r²SCAN+rVV10. For the face's state against the deepest, beside the enthalpy of segregation, in 15 cases (C, S, Si and H), rev-vdW-DF2 was off by a mean 0.29 eV (23% of their mean size), and by 56% in the changes between them, which missed our mark. The first figure is 25% in RPBE, 25% in BEEF-vdW and 30% in r²SCAN+rVV10. Those on a lattice site were off by 0.70 eV (50%) and 0.75 eV (79%), against measurements that we had marked beforehand as weak.", "In random samples, the differences between a case's states and tops moved by a mean 0.01 eV (1% of their mean size) and at most 0.10 eV, in 174 cases, with two more k-points each way in rev-vdW-DF2. Lone atoms' formation energies then moved by a mean 0.01 eV (1% of their mean size) and at most 0.14 eV, in 171 cases. The Bader charges' grid wasn't tested.", "Our DFT code, a second code with its own datasets, differed on the energies between states and tops by a mean 0.02 eV (1% of their mean size) and at most 0.14 eV, in 122 cases, and in r²SCAN+rVV10 by a mean 0.02 eV (1% of their mean size) and at most 0.15 eV, in 122 cases. It didn't repeat the formation energies.", "On lattice sites, a larger slab moved those differences in rev-vdW-DF2 by a mean 0.11 eV (13% of their mean size) and at most 0.53 eV, in 18 cases, and the formation energies by a mean 0.09 eV (5% of their mean size) and at most 0.59 eV, in 20 cases.", "Between the atoms, a larger slab moved those differences in rev-vdW-DF2 by a mean 0.08 eV (4% of their mean size) and at most 0.37 eV, in 9 cases, and the formation energies by a mean 0.05 eV (4% of their mean size) and at most 0.20 eV, in 9 cases.", "With three times the starts, on the same potential, 1 of 119 states and 1 of 15 tops were new or over 0.05 eV lower."], "sites": [{"site_under_the_outermost_atoms_Å": 0.2, "the_guest_lies": "in the site", "formation_energy_eV": {"rev-vdW-DF2": 0.63, "RPBE": 0.53, "BEEF-vdW": 0.55, "r²SCAN+rVV10": 0.5, "range": "0.13 eV, 24% of their mean size", "signs": "agree"}, "energy_over_that_at_4.9_Å_eV": {"rev-vdW-DF2": -0.35, "RPBE": -0.31, "BEEF-vdW": -0.31, "r²SCAN+rVV10": -0.37, "range": "0.06 eV, 18% of their mean size", "signs": "agree"}, "in_rev-vdW-DF2": {"move_off_the_site_Å": 0.23, "height_over_the_clean_face's_outermost_atoms_Å": -0.47, "nearest_neighbours_Å": {"Al": [2.69, 2.69, 2.69, 2.86, 2.86, 2.87, 2.87, 2.87, 2.87]}, "bader_charge_e": -0.71, "largest_move_of_a_film_atom_Å": 0.07, "it_and_its_neighbours_Å": "Ta 0.00 0.00 -0.47; Al -0.85 1.46 -2.56; Al 1.69 -0.01 -2.56; Al -0.85 -1.47 -2.56; Al 2.46 1.40 -0.03; Al -0.02 2.83 -0.03; Al -2.45 -1.43 -0.02; Al 2.46 -1.40 -0.01; Al -2.45 1.43 -0.01; Al -0.01 -2.84 -0.02"}}, {"site_under_the_outermost_atoms_Å": 2.6, "the_guest_lies": "in the site", "formation_energy_eV": {"rev-vdW-DF2": 0.8, "RPBE": 0.67, "BEEF-vdW": 0.69, "r²SCAN+rVV10": 0.69, "range": "0.13 eV, 18% of their mean size", "signs": "agree"}, "energy_over_that_at_4.9_Å_eV": {"rev-vdW-DF2": -0.17, "RPBE": -0.17, "BEEF-vdW": -0.17, "r²SCAN+rVV10": -0.18, "range": "0.01 eV, 6% of their mean size", "signs": "agree"}, "in_rev-vdW-DF2": {"move_off_the_site_Å": 0.13, "height_over_the_clean_face's_outermost_atoms_Å": -2.72, "nearest_neighbours_Å": {"Al": [2.77, 2.77, 2.77, 2.85, 2.85, 2.86, 2.86, 2.86, 2.86, 3.08, 3.08, 3.11]}, "bader_charge_e": -0.62, "largest_move_of_a_film_atom_Å": 0.09, "it_and_its_neighbours_Å": "Ta 0.00 0.00 -2.72; Al -0.83 1.44 -4.94; Al 1.66 0.00 -4.94; Al -0.83 -1.44 -4.94; Al -2.48 1.41 -2.53; Al 2.46 -1.44 -2.53; Al -2.49 -1.40 -2.53; Al 0.03 -2.85 -2.53; Al 0.03 2.86 -2.54; Al 2.46 1.46 -2.54; Al -1.61 0.01 -0.09; Al 0.81 -1.39 -0.09; Al 0.82 1.41 -0.07"}}, {"site_under_the_outermost_atoms_Å": 4.9, "the_guest_lies": "in the site", "formation_energy_eV": {"rev-vdW-DF2": 0.98, "RPBE": 0.84, "BEEF-vdW": 0.86, "r²SCAN+rVV10": 0.87, "range": "0.14 eV, 16% of their mean size", "signs": "agree"}, "in_rev-vdW-DF2": {"move_off_the_site_Å": 0.02, "height_over_the_clean_face's_outermost_atoms_Å": -4.94, "nearest_neighbours_Å": {"Al": [2.87, 2.87, 2.87, 2.87, 2.87, 2.87, 2.87, 2.87, 2.87, 2.88, 2.88, 2.88]}, "bader_charge_e": -0.5, "largest_move_of_a_film_atom_Å": 0.06, "it_and_its_neighbours_Å": "Ta 0.00 0.00 -4.94; Al 0.00 2.87 -4.95; Al 2.48 1.43 -4.95; Al 0.00 -2.87 -4.95; Al 2.48 -1.44 -4.94; Al -2.49 1.43 -4.94; Al -2.49 -1.43 -4.95; Al -0.83 -1.44 -7.29; Al -0.83 1.44 -7.29; Al 1.66 0.00 -7.29; Al -1.63 0.00 -2.58; Al 0.82 -1.41 -2.58; Al 0.82 1.42 -2.58"}}], "run_times": ["rev-vdW-DF2 single points on a crystal at several volumes in VASP, 3 runs (1 to 4 atoms): 396 to 442 s each on 16 vCPUs (AMD EPYC).", "RPBE single points on a crystal at several volumes in VASP, 3 runs (1 to 4 atoms): 25 to 56 s each on 16 vCPUs (AMD EPYC).", "BEEF-vdW single points on a crystal at several volumes in VASP, 3 runs (1 to 4 atoms): 386 to 589 s each on 16 vCPUs (AMD EPYC).", "r²SCAN+rVV10 single points on a crystal at several volumes in VASP, 3 runs (1 to 4 atoms): 97 to 231 s each on 16 vCPUs (AMD EPYC).", "a search with the learned potential PET-MAD, 4 runs (72 atoms): 55 to 75 s each on 16 vCPUs (AMD EPYC, Intel Xeon).", "rev-vdW-DF2 relaxation of a slab in VASP, with the learned potential PET-MAD choosing the steps, 5 runs (72 atoms): 296 to 415 s each on 16 vCPUs (AMD EPYC).", "rev-vdW-DF2 single point on a slab in VASP, with Bader's charges by critic2, 4 runs (72 atoms): 516 to 1,073 s each on 16 vCPUs (AMD EPYC, Intel Xeon).", "RPBE, BEEF-vdW and r²SCAN+rVV10 single points on a slab in VASP, 4 runs (72 atoms): 2,492 to 3,068 s each on 16 vCPUs (AMD EPYC, Intel Xeon).", "rev-vdW-DF2 test for spin in VASP, 4 runs (72 atoms): 752 to 1,265 s each on 16 vCPUs (AMD EPYC, Intel Xeon)."]}